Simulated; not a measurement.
{"formula": "Zr2MnRh", "space_group": "Fm-3m", "property": "magnetic ground state among collinear orders", "method": {"name": "r²SCAN", "program": "dft", "known_error": "On metals of V to Ni other than oxides and halides in our tests, it told rightly whether a magnet has a net moment or is an antiferromagnet in 82 of 96, made strong magnets' net moments 14% too large on average, and gave moments to 13 of 22 that have no magnetic order. Its competing phases and elements may have used any of our builds. Put on one zero, their energies agreed within 0.13 meV per atom in nine of ten, but about one magnetic run in fifty ended in another state."}, "notes": ["The moments are spins alone, and a site's is that within a sphere whose radius is about 0.4 of its atom's shortest bond.", "Moments that are too large can reverse the polarisation's sign, as they do in iron.", "In our tests r²SCAN made most magnetic metals' net moments too large, a few by over half. A weak moment can be several times too large, and even a large one may not be real."], "caution": "Some of these results are doubtful; see the notes after them.", "values": {"magnetic_order": "ferromagnetic", "kind_of_order_is_decided_in_this_method": true, "net_moment_μB_per_formula_unit": 2.23, "magnetisation_T": 0.36, "site_moments_μB": {"Zr": -0.44, "Mn": 3.36, "Rh": 0.36}, "spin_polarisation_at_fermi_level_percent": -33, "list_of_orders": [{"order": "parallel spins", "energy_meV_per_magnetic_atom": 0}, {"order": "spins opposed in 1/3 of the Mn–Mn pairs at 4.67 Å and 1/3 at 6.60 Å", "energy_meV_per_magnetic_atom": 96}, {"order": "spins opposed in 2/3 of the Mn–Mn pairs at 4.67 Å and none at 6.60 Å", "energy_meV_per_magnetic_atom": 108}, {"order": "spins opposed in 2/3 of the Mn–Mn pairs at 4.67 Å and 1/3 at 6.60 Å", "energy_meV_per_magnetic_atom": 167}]}, "structure": {"cell": {"a": 6.598}, "sites": [["Zr", "8c", 0.25, 0.25, 0.25], ["Mn", "4a", 0, 0, 0], ["Rh", "4b", 0.5, 0.5, 0.5]], "relaxed_in": "r²SCAN", "starting_structure": "a calculated one from the Alexandria database"}, "ground_state": {"method": "r²SCAN", "program": "dft", "energy_above_hull_meV_per_atom": 132}, "notes_on_the_results": {"notes": ["By their coarse meshes of k-points, the list's energies can be several meV off.", "The polarisation is averaged over about 0.1 eV, and is negative since it favours the minority spin.", "The opposed moments on Zr are too small to count in the order's name, and over 0.5 μB they would make it ferrimagnetic.", "This is the lowest state found from six collinear starts. The list's distances and energies, per Mn, are from rougher runs with fewer k-points, on the structure relaxed from parallel spins. With the two compared states relaxed and with the full k-points, the best other state (spins opposed in 2/3 of the pairs at 4.67 Å and none at 6.60 Å) lies 89 meV per Mn higher. The list leaves out further states, from +253 up."]}}